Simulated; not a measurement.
{"formula": "V3Rh2Pt", "space_group": "Imma", "property": "magnetocrystalline anisotropy and orbital moments", "method": {"name": "r²SCAN with spin–orbit coupling, in the projected form, by second variation, summed by tetrahedra, without the spins' canting", "program": "dft", "known_error": "On 20 ferromagnetic metals in our tests, given their measured structures and orders, it had the measured easy direction for 16 and the anisotropy constant within a factor of two for 10, but another order can reverse its sign. r²SCAN has no unique form for spins that can tilt. On 60 random magnets with small cells, in the DFT code but with smearing, older PAW data and coarser k-meshes, the spin–orbit part in its multicollinear form, which we trust less, differed from the projected form's by a median of 21%, and had the other sign for 6."}, "notes": ["With so heavy an element, second variation can be a third off a self-consistent result.", "The anisotropy is for 0 K, and includes the dipolar energy. We haven't tested the orbital moments against measurements.", "The remaining notes are on the crystal's structure and ground state.", "r²SCAN can give a metal moments that are too large, or that the real one lacks, and can choose the wrong order."], "caution": "The crystal's structure or ground state is in some doubt; see the notes after the results.", "structure": {"cell": {"a": 3.853, "b": 7.414, "c": 11.525}, "sites": [["V", "4a", 0, 0, 0], ["V", "8h", 0, 0.0078, 0.335], ["Rh", "4e", 0, 0.25, 0.1657], ["Rh", "4e", 0, 0.25, 0.5013], ["Pt", "4e", 0, 0.25, 0.8333]], "relaxed_in": "r²SCAN", "starting_structure": "a calculated one from the Alexandria database"}, "values": {"anisotropy_constant_MJ_per_m3": 0.78, "anisotropy_energy_meV_per_magnetic_atom": 0.13, "easy_axis": "c", "hard_axis": "a", "direction_is_clear_of_the_k_point_error": true, "orbital_moments_μB": {"spins along c": {"V2": -0.003, "Rh1": -0.002, "Rh2": 0.004, "Pt": -0.007}, "spins along b": {"V2": -0.003, "Rh1": 0.006, "Rh2": 0.0, "Pt": 0.009}}}, "ground_state": {"method": "r²SCAN", "program": "dft", "energy_above_hull_meV_per_atom": 26, "magnetic_order": "ferrimagnetic", "kind_of_order_is_decided_in_this_method": false}, "notes_on_the_results": {"notes": ["In the calculated order, spins are opposed in half of the V1–V2 pairs at 2.71 Å and in all of the V2–V2 pairs at 2.75 Å. An element's sites are numbered as they come in the structure. The real crystal's pattern can be another.", "Spin–orbit coupling is added to the collinear state by second variation. In r²SCAN the spin moments within atomic spheres are V1 0.63; V2 0.77 and −1.06; Rh1 0.00 and −0.04 μB.", "The easiest direction is c. Spins along b cost 0.133 meV per magnetic atom more, and along a, the hardest, 0.167. The barrier between the first two is K = 0.78 MJ/m³, to within about 0.05 from the k-points and how they are summed.", "In meV per magnetic atom, the energy along b less that along c is made of +0.129 from spin–orbit coupling in second variation with smearing, +0.010 from removing the smearing and −0.006 from the dipolar fields between the atoms (without a sample's shape). Half the change in each element's spin–orbit energy is V −0.010, Rh +0.044, Pt +0.094. That splits what two elements cause together equally between them, and would add up to the first part if second order were exact.", "Orbital moments are means over a site's atoms, projected on orthogonalised (Löwdin) atomic orbitals, in second variation, and positive where parallel to the atom's spin.", "The dipolar part is summed over the spin density of the run without spin–orbit coupling. It leaves out each atom's field on itself, taking an atom to be all the points that lie nearest to it. With touching spheres as the atoms, it would be −0.005 meV per magnetic atom, in place of −0.006.", "In its projected form, r²SCAN sees the spin density only along the direction that is being tested, so a tilt of the spins away from that direction has no exchange field. Symmetry lets the spins cant when they lie along some of these directions. The projected form leaves out the energy of that canting, which can exceed the whole anisotropy, and reverse its sign.", "The finest k-mesh has 10,125 points. The directions' energies are summed on it by tetrahedra, which have no smearing but converge more slowly with the k-mesh. The density, the spin and orbital moments and the elements' shares have a Gaussian smearing of 0.1 eV. The PAW data and the cutoff, of 627 eV, are the defaults of the DFT code.", "The remaining notes are on the crystal's structure and ground state.", "The magnetic order is undecided, since the lowest states are too close to rank with confidence."]}, "run_times": {"this_property": ["r²SCAN single point (12 atoms, 375 k-points, spin-polarised): 77 s on 8 vCPUs (Intel Xeon).", "NumPy and SciPy, dipolar sum over the spin density: 7 s on 8 vCPUs (Intel Xeon).", "r²SCAN single point with force-theorem magnetic anisotropy, continued from the converged state, 2 runs (12 atoms, 375 k-points, spin-polarised): 15 min (3,000-point k-mesh for the non-self-consistent bands) and 38 min (10,125-point k-mesh for the non-self-consistent bands) on 8 vCPUs (Intel Xeon).", "Together these used 7.2 vCPU-hours."]}}